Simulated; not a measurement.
{"formula": "Hg(OH)F", "space_group": "P2_12_12_1", "property": "surface energy and band edges", "of": {"face": "(1 0 0)", "termination": "H, with O at 0.87 Å, F at 1.16 Å and 2 Hg at 1.93 Å beneath it as cut"}, "method": {"name": "r²SCAN on a slab, with HSE06 for the band edges that are marked so", "program": "dft", "known_error": "In our tests on ten faces, ionisation energies were on average 0.4 eV off in HSE06 and 0.8 in r²SCAN, and up to 1.1 and 1.7 too low (MgO), and seven faces' affinities 0.3 and 0.4 eV off on average, and up to 0.9 and 1.2; the surface energy is untested."}, "notes": ["The cut isn't flat, but goes round some atoms.", "The cut breaks 9.7 Hg–F (2.51 to 2.53 Å) bonds per nm², besides 4.8 Hg–O (2.76 Å) and 4.8 H–F (1.49 Å) contacts, for the two new faces together.", "The slab is bare and stoichiometric. A learned potential (PET-OMat) chose its cut and starting positions, from which r²SCAN relaxed it, with its middle held. A reconstruction may have been missed.", "The values leave out spin–orbit coupling.", "The remaining notes are on the crystal's structure and ground state.", "The gap in r²SCAN is typically 20 to 30% too narrow, by our tests."], "caution": "Some of these results are doubtful; see the notes after them.", "structure": {"cell": {"a": 4.945, "b": 5.969, "c": 6.921}, "sites": [["Hg", "4a", 0.2463, 0.0039, 0.1386], ["O", "4a", 0.0361, 0.9023, 0.3891], ["H", "4a", 0.1397, 0.4893, 0.1081], ["F", "4a", 0.0957, 0.392, 0.6109]], "relaxed_in": "r²SCAN", "starting_structure": "a measured one from the Crystallography Open Database", "slab": {"atoms": 80, "thickness_A": 24.7, "surface_cell": {"a": 5.97, "b": 6.92, "gamma": 90.0}}}, "values": {"surface_energy_J_per_m2": 0.49, "ionisation_energy_eV": 6.93, "electron_affinity_eV": 5.21, "ionisation_energy_hse06_eV": 7.66, "electron_affinity_hse06_eV": 4.83, "gap_at_face_eV": 1.72, "tensile_surface_stress_averaged_over_directions_N_per_m": 0.2, "outer_atoms_move_out_from_slab_middle_A": {"H": -0.59}}, "ground_state": {"method": "r²SCAN", "program": "dft", "energy_above_hull_meV_per_atom": 0, "magnetic_order": "none"}, "notes_on_the_results": {"notes": ["Relaxing moves H atoms by up to 1.2 Å, so the values are of a face that has rearranged, and may no longer end as it was cut.", "Another cut of this face gives 0.48 J/m²."]}, "run_times": {"this_property": ["The learned potential PET-OMat, first guess at the structure, which DFT may not use (16 atoms): 11 s on 4 vCPUs (AMD EPYC).", "The learned potential PET-OMat, screening and relaxations of candidate slabs, 3 runs (at most 128 atoms): from 2.1 min (1 face) to 11 min (13 faces) on 16 vCPUs, summing to 15 min.", "r²SCAN relaxation in a fixed cell, 10 runs (cell with vacuum): from 26 s (32 atoms, 12 k-points, 9 steps) to 64 s (80 atoms, 9 k-points, 9 steps) on 16 vCPUs, summing to 7.6 min.", "r²SCAN single point, 9 runs: from 8 s (16 atoms, 75 k-points) to 50 s (48 atoms, 6 k-points, cell with vacuum) on 4 vCPUs (Intel Xeon), summing to 3.4 min.", "r²SCAN single point, 9 runs (cell with vacuum): from 11 s (32 atoms, 20 k-points) to 47 s (80 atoms, 12 k-points) on 16 vCPUs, summing to 4.1 min.", "r²SCAN single point with band energies, 5 runs (cell with vacuum): from 36 s (48 atoms, 20 k-points, bands at 28 k-points) to 2.0 min (80 atoms, 12 k-points, bands at 22 k-points) on 16 vCPUs (Intel Xeon), summing to 6.5 min.", "r²SCAN single point with band energies, 2 runs (16 atoms, 54 k-points, bands at 1 k-point): 12 s each on 4 vCPUs (Intel Xeon).", "HSE06 single point with band energies (16 atoms, 54 k-points, bands at 3 k-points): 21 s on 16 vCPUs (Intel Xeon).", "HSE06 single point, 5 runs (cell with vacuum): from 33 s (32 atoms, 9 k-points) to 1.9 min (48 atoms, 6 k-points) on 16 vCPUs (Intel Xeon), summing to 5.7 min.", "Together these used 11 vCPU-hours.", "These runs were for 5 cuts of its faces together."]}}